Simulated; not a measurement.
{"series": "Ir(C2H4)2(Cp)* → Ir(cyclo[CCHCHCHCH])(C2H4)2* + H* (Cp is cyclopentadienyl, C5H5), on the clean faces of conductors", "what_changes": "the face", "about": "These values are gathered from the members' own records, and the series may have further members that aren't given here. A pair of members is compared in the methods that have both. The methods disagree on it if two put it in opposite orders, each by more than any stated margin, and it's otherwise too close to tell if one is within that margin. Signs are counted likewise. A percentage is null where the mean size is within the margin. Agreement between methods doesn't show that they're right.", "quantities": [{"quantity": "the reaction's energy, in eV", "methods_and_checks": ["Plane-wave PAW DFT. rev-vdW-DF2 made the structures and vibrations, from starts that learned potentials proposed, and r²SCAN+rVV10, optB88-vdW and RPBE are single points on those structures. optB88-vdW is close kin to rev-vdW-DF2, so their agreement shows little, and RPBE has no dispersion, so it binds large fragments too weakly. A star marks what is adsorbed. Each fragment is alone in its cell on a clean face, where a film that grows is crowded and rough. Energies are electronic, with no zero-point energy unless they say so. Against 9 binding energies of H, O and small molecules on Ru, Rh and Ir, derived from measurements, the mean absolute error was 0.33 eV (29% of the mean size) in rev-vdW-DF2, 0.49 (43%) in r²SCAN+rVV10, 0.33 (29%) in optB88-vdW and 0.29 (25%) in RPBE. In rev-vdW-DF2, all of them were too strong. RPBE's error is mostly that of NH₃ and two alkanes, which it binds too weakly or not at all. In rev-vdW-DF2, 7 differences between them of over 0.2 eV (0.61 on average) were 25% off, and 100% had the right sign. So rev-vdW-DF2 missed our pass mark (0.2 eV and 25%, with differences under 50% off and 85% right in sign). Trends between faces are barely tested. No measured case had a halogen, a precursor or a large ligand, or was on Mo or a compound. In all 26 whole reactions that were checked against tabulated enthalpies (of metal halides, carbonyls and RuO₄), all four methods put the way from the gaseous precursor to the film too far uphill, by a mean 1.6 to 1.9 eV a molecule (47% to 57% of the mean size). Their spread doesn't show this error, and how it's shared among the steps is unknown."], "members": [{"member": "Ir(100)", "note": "Ir(C2H4)2(Cp)* is taken as it lands from the gas, with no full bond from its Ir to the slab. A form with one may be much lower, and may be the one in which it lands on another face. Ir(cyclo[CCHCHCHCH])(C2H4)2* has a ring that lies on the slab, and holds its Ir by only one carbon, so it's well on the way to splitting.", "rev-vdW-DF2": -3.48, "r²SCAN+rVV10": -3.82, "optB88-vdW": -3.32, "RPBE": -2.55}, {"member": "Ir(111)", "note": "Ir(C2H4)2(Cp)* is taken as it lands from the gas, with no full bond from its Ir to the slab. A form with one may be much lower, and may be the one in which it lands on another face. Ir(cyclo[CCHCHCHCH])(C2H4)2* has a ring that lies on the slab, and holds its Ir by only one carbon, so it's well on the way to splitting.", "rev-vdW-DF2": -2.71, "r²SCAN+rVV10": -3.01, "optB88-vdW": -2.52, "RPBE": -1.62}, {"member": "Ir(211)", "note": "Ir(C2H4)2(Cp)* has a ring that lies on the slab, and holds its Ir by only one carbon, so it's well on the way to splitting. Ir(cyclo[CCHCHCHCH])(C2H4)2* has a ring that lies on the slab, and holds its Ir by only one carbon, so it's well on the way to splitting.", "rev-vdW-DF2": -0.74, "r²SCAN+rVV10": -0.85, "optB88-vdW": -0.63, "RPBE": -0.68}, {"member": "IrAl(110)", "note": "Ir(C2H4)2(Cp)* is taken as it lands from the gas, with no full bond from its Ir to the slab. A form with one may be much lower, and may be the one in which it lands on another face. Ir(cyclo[CCHCHCHCH])(C2H4)2* has a ring that lies on the slab, and holds its Ir by only one carbon, so it's well on the way to splitting.", "rev-vdW-DF2": -2.01, "r²SCAN+rVV10": -2.34, "optB88-vdW": -1.75, "RPBE": -0.82}, {"member": "IrSi(011)", "note": "Ir(cyclo[CCHCHCHCH])(C2H4)2* has a ring that lies on the slab, and holds its Ir by only one carbon, so it's well on the way to splitting.", "rev-vdW-DF2": -0.8, "r²SCAN+rVV10": -0.95, "optB88-vdW": -0.8, "RPBE": -0.85}], "agreement": {"margin": 0.05, "all methods but RPBE": {"on_each_member's_sign": {"agree": 5, "disagree": 0}, "on_each_pair's_order": {"agree": 10, "disagree": 0}}, "all methods": {"on_each_member's_sign": {"agree": 5, "disagree": 0}, "on_each_pair's_order": {"agree": 9, "disagree": 0, "too_close_to_tell": 1}}, "r²SCAN+rVV10 against rev-vdW-DF2": {"on_each_member's_sign": {"agree": 5, "disagree": 0}, "on_each_pair's_order": {"agree": 10, "disagree": 0}, "mean_difference": -0.246, "mean_absolute_difference_as_percent_of_the_mean_size": 12.6, "mean_absolute_difference_in_changes_between_members_as_percent_of_their_mean_size": 8.7}, "optB88-vdW against rev-vdW-DF2": {"on_each_member's_sign": {"agree": 5, "disagree": 0}, "on_each_pair's_order": {"agree": 10, "disagree": 0}, "mean_difference": 0.144, "mean_absolute_difference_as_percent_of_the_mean_size": 7.4, "mean_absolute_difference_in_changes_between_members_as_percent_of_their_mean_size": 8.1}, "RPBE against rev-vdW-DF2": {"on_each_member's_sign": {"agree": 5, "disagree": 0}, "on_each_pair's_order": {"agree": 9, "disagree": 0, "too_close_to_tell": 1}, "mean_difference": 0.644, "mean_absolute_difference_as_percent_of_the_mean_size": 34.1, "mean_absolute_difference_in_changes_between_members_as_percent_of_their_mean_size": 47.5}}}, {"quantity": "the barrier, as the rise from the reactants to the highest of them, the top and the products, in eV", "methods_and_checks": ["Plane-wave PAW DFT. rev-vdW-DF2 made the structures and vibrations, from starts that learned potentials proposed, and r²SCAN+rVV10, optB88-vdW and RPBE are single points on those structures. optB88-vdW is close kin to rev-vdW-DF2, so their agreement shows little, and RPBE has no dispersion, so it binds large fragments too weakly. A star marks what is adsorbed. Each fragment is alone in its cell on a clean face, where a film that grows is crowded and rough. Energies are electronic, with no zero-point energy unless they say so. Against 15 barriers of small molecules on Ru, Rh, Ir and NiAl, derived from measurements (three are those of functionals that match molecular beams, one of them RPBE), the mean absolute error was 0.41 eV (46% of the mean size) in rev-vdW-DF2, 0.50 (55%) in r²SCAN+rVV10, 0.35 (39%) in optB88-vdW and 0.16 (18%) in RPBE. On average rev-vdW-DF2 put the 7 from the gas 0.56 eV (77%) too low, the 5 splittings on the surface 0.29 eV (31%) too low and the 3 recombinations 0.28 eV (22%) too high. In rev-vdW-DF2, 29 differences between them of over 0.2 eV (0.87 on average) were 58% off, and 86% had the right sign. So rev-vdW-DF2 missed our pass mark (0.2 eV and 25%, with differences under 50% off and 85% right in sign). RPBE met it. Trends between faces are barely tested. No measured case had a halogen, a precursor or a large ligand, or was on Mo or a silicide. In all 26 whole reactions that were checked against tabulated enthalpies (of metal halides, carbonyls and RuO₄), all four methods put the way from the gaseous precursor to the film too far uphill, by a mean 1.6 to 1.9 eV a molecule (47% to 57% of the mean size). Their spread doesn't show this error, and how it's shared among the steps is unknown."], "members": [{"member": "Ir(100)", "note": "Ir(C2H4)2(Cp)* is taken as it lands from the gas, with no full bond from its Ir to the slab. A form with one may be much lower, and may be the one in which it lands on another face. Ir(cyclo[CCHCHCHCH])(C2H4)2* has a ring that lies on the slab, and holds its Ir by only one carbon, so it's well on the way to splitting.", "r²SCAN+rVV10": 0.51, "optB88-vdW": 0.69, "RPBE": 0.74}, {"member": "Ir(111)", "note": "On the lowest proposed path DFT found no saddle, and its start relaxed straight to the products. Ir(C2H4)2(Cp)* is taken as it lands from the gas, with no full bond from its Ir to the slab. A form with one may be much lower, and may be the one in which it lands on another face. Ir(cyclo[CCHCHCHCH])(C2H4)2* has a ring that lies on the slab, and holds its Ir by only one carbon, so it's well on the way to splitting. ", "rev-vdW-DF2": 0.16, "r²SCAN+rVV10": 0.17, "optB88-vdW": 0.18, "RPBE": 0.3}, {"member": "Ir(211)", "note": "Ir(C2H4)2(Cp)* has a ring that lies on the slab, and holds its Ir by only one carbon, so it's well on the way to splitting. Ir(cyclo[CCHCHCHCH])(C2H4)2* has a ring that lies on the slab, and holds its Ir by only one carbon, so it's well on the way to splitting. On PET-MAD the molecule broke as it landed in 14 of 112 tries, so it probably also has a faster way to split than this one.", "rev-vdW-DF2": 1.1, "r²SCAN+rVV10": 1.07, "optB88-vdW": 1.23, "RPBE": 1.41}, {"member": "IrAl(110)", "note": "Ir(C2H4)2(Cp)* is taken as it lands from the gas, with no full bond from its Ir to the slab. A form with one may be much lower, and may be the one in which it lands on another face. Ir(cyclo[CCHCHCHCH])(C2H4)2* has a ring that lies on the slab, and holds its Ir by only one carbon, so it's well on the way to splitting.", "rev-vdW-DF2": 0.09, "r²SCAN+rVV10": 0.04, "optB88-vdW": 0.16, "RPBE": 0.31}, {"member": "IrSi(011)", "note": "Ir(cyclo[CCHCHCHCH])(C2H4)2* has a ring that lies on the slab, and holds its Ir by only one carbon, so it's well on the way to splitting. ", "rev-vdW-DF2": 1.22, "r²SCAN+rVV10": 1.4, "optB88-vdW": 1.15, "RPBE": 0.95}]}]}